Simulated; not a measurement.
{"formula": "Rb2KAu3Sb2", "space_group": "R-3m", "property": "band gap", "method": {"name": "HSE06, without phonons or spin–orbit coupling, but for the values that name the coupling", "program": "dft", "known_error": "In our tests on 150 semiconductors to which it gave 1 to 4 eV, HSE06 missed the measured gap by 0.3 eV on average, and was up to about 1 eV too narrow in ionic ones."}, "notes": ["HSE06's band edges were sought on its k-mesh, at points where the ground state's bands lie at or near their edges, and where its own levels pointed to a narrower gap. So a place that symmetry doesn't fix is usually taken from those bands, and is only rough.", "The change that spin–orbit coupling makes to the gap is from HSE06 made self-consistent with it.", "In our tests on 16 gaps under 4 eV, HSE06 with the coupling was 0.2 eV narrower than measured on average, and it can be 1 eV narrower in an ionic crystal.", "Coordinates of k are in the reciprocal axes of the conventional cell."], "values": {"band_gap_eV": 1.55, "gap_type": "indirect", "valence_top_at": "near k = (0.14, 0.43, 1)", "conduction_bottom_at": "zone-boundary point k = (0, 0, 1.5)", "least_direct_gap_eV": 1.71, "least_direct_gap_at": "zone-boundary point k = (0, 0.5, 1)", "band_gap_with_spin_orbit_eV": 1.46, "least_direct_gap_with_spin_orbit_eV": 1.59}, "structure": {"cell": {"a": 6.356, "c": 21.752}, "sites": [["Rb", "6c", 0, 0, 0.4198], ["K", "3a", 0, 0, 0], ["Au", "9d", 0.5, 0, 0.5], ["Sb", "6c", 0, 0, 0.2559]], "relaxed_in": "r²SCAN+rVV10", "starting_structure": "a calculated one from the Open Quantum Materials Database"}, "ground_state": {"method": "r²SCAN+rVV10", "program": "dft", "energy_above_hull_meV_per_atom": 26, "band_gap_eV": 1.28, "band_gap_with_spin_orbit_eV": 1.19, "magnetic_order": "none"}, "run_times": {"this_property": ["HSE06 single point with band energies, 2 runs (8 atoms): 11 s (16 k-points, bands at 2 k-points) and 56 s (108 k-points, bands at 3 k-points) on 16 vCPUs (Intel Xeon).", "HSE06+SOC single point with band energies (8 atoms, 16 k-points, bands at 2 k-points): 1.8 min on 16 vCPUs (Intel Xeon).", "Together these used 46 vCPU-minutes."]}}